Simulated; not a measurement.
{"material": "amorphous SiO₂/largely crystalline HfO₂ with an oxide layer of 50% Ba and 50% Tl", "family": "dipole layers between amorphous silica and largely crystalline hafnia", "design": {"dopant": "Tl", "codopant": "Ba", "share": 50}, "added_cations_1e14_per_cm2": {"Ba": 3.63, "Tl": 3.63}, "method": "Learned potentials made this structure. NEP89 quenched the two films, and PET-MAD relaxed them, and then, with every mass set to 25 u, melted the middle of the stack at 5000 K, held it at 3200 K for 4.5 ps, cooled it to 1400 K in 9 ps and then to 100 K, and relaxed it. r²SCAN at 500 eV (PAW, Γ point, dipole correction) then relaxed it for up to 12 steps, towards 0.12 eV/Å. Atoms tagged 0 stayed where the potentials put them, and those tagged 2 moved as one body. The undoped stacks' and crystalline oxides' values were calculated beforehand in the DFT code, with the same PAW files. A threshold shift is the vacuum step of a blank, which is the same stack with a layer of HfO₂, less this stack's.", "check_against_measurements": "This method missed its check: for six elements, differences between mean shifts were 0.32 V off, where 0.25 was allowed and predicting no change gives 0.44. That supports a large change's direction, and not its size. The other quantities are unchecked. No measured shift was compared for Ba. No measured shift was compared for Tl.", "limits": "There is no silicon channel, gate metal or fixed charge, and the layer was put at the interface by hand. The potentials have no explicit long-range electrostatics. PET-MAD's energies favour large dipoles more than r²SCAN's do, so it probably exaggerates differences between layers. The slab's free faces can set its gap. The melt's height is fixed by an assumed volume for each oxide, which the added thickness mostly repeats.", "note": "This is one small glass. Its step scatters from glass to glass by 0.6 to 1.2 V, depending on the layer, so only the mean of many is a prediction. A state's shares are as the DFT code divides it among the atoms, and another division would give other shares.", "zero_of_the_shifts": "The blank only adds HfO₂ to HfO₂, which should shift nothing, yet its vacuum step lies 0.26 ± 0.05 V from that of the stack with no layer, for an unknown cause. So the zero of these shifts is unsure by about that much, and those from the blank were mostly more negative than the measured ones.", "threshold_shift_of_all_cells_V": {"mean": -1.198, "standard_error": 0.087, "cells": 123, "mean_from_the_stack_with_no_layer": -0.944}, "r2SCAN": {"vacuum_step_hafnia_less_silica_eV": 0.336, "slab_gap_eV": 2.446, "highest_filled_state_shares": {"O": 0.55, "Si": 0.01, "Hf": 0.03, "Ba": 0.02, "Tl": 0.39}, "lowest_empty_state_shares": {"O": 0.31, "Si": 0.02, "Hf": 0.07, "Ba": 0.09, "Tl": 0.51}, "threshold_shift_V": -1.981, "largest_force_left_eV_per_angstrom": 0.415, "dopants": {"Ba": {"effective_coordination_number": 4.97, "oxygen_bond_angstrom": 2.677, "share_of_its_oxygens_on_Si": 0.59, "share_of_its_oxygens_on_Hf": 0.41}, "Tl": {"effective_coordination_number": 2.23, "oxygen_bond_angstrom": 2.416, "share_of_its_oxygens_on_Si": 0.3, "share_of_its_oxygens_on_Hf": 0.7}}, "Si_O_Si_bridges": 45, "oxygens_on_one_Si": 6, "O_O_bonds": 0}, "structure_from_the_learned_potentials": {"cell_angstrom": [10.5, 10.5, 29.0], "elements": "O O O O O O Si Si Si O O O Si O Si Si Si Si O O O O O Si O O O Si O O Si O O O Si O O O Si O O Si O O O O O Si Si O Si O O O O O Si O O Si O Si O Si Si Si O O Si O O O O Hf Hf O Hf Hf O O Hf O O O Hf O O O O O O O Hf O Hf O O O O O Hf Hf O O O Hf Hf Hf O Hf O Hf O O O Hf O Hf O O O O O Hf O O O O O Hf O O Hf O Hf O O O Hf O O Hf Hf O O Ba Tl Tl Tl Ba O Ba O Tl O Ba O O", "tags": "11001100000011010001100001110101101101101100000100001011100001010101011112222112122221212122212121222122211211112112121221211112221211111111221211111111111111", "positions_angstrom": [[2.31, 4.683, 13.256], [3.251, 5.369, 10.627], [2.245, 6.961, 5.852], [9.739, 0.756, 5.065], [10.446, 2.348, 10.637], [6.208, 10.094, 10.522], [4.377, 3.445, 6.633], [8.325, 4.834, 6.414], [2.793, 5.748, 6.78], [3.972, 4.904, 6.001], [1.731, 2.239, 8.703], [9.006, 8.667, 5.393], [4.871, 0.175, 11.433], [1.85, 0.661, 10.858], [6.05, 4.673, 8.641], [9.672, 1.761, 11.968], [5.438, 9.182, 6.47], [8.047, 7.608, 6.19], [8.058, 1.578, 6.836], [4.519, 2.993, 14.294], [3.695, 7.841, 10.422], [2.16, 9.079, 7.602], [0.265, 2.458, 6.642], [9.608, 6.411, 8.424], [4.755, 3.789, 8.194], [6.95, 3.878, 9.764], [3.197, 7.214, 13.125], [0.83, 9.981, 11.142], [3.973, 8.956, 5.794], [8.665, 4.5, 11.714], [6.451, 1.424, 6.714], [8.108, 2.012, 11.491], [2.423, 3.102, 11.175], [10.213, 9.863, 7.272], [9.718, 5.688, 11.455], [9.24, 6.289, 9.972], [1.187, 9.284, 5.195], [5.508, 6.044, 9.362], [5.768, 2.534, 13.434], [9.506, 5.06, 7.526], [9.517, 6.888, 12.478], [2.224, 4.641, 11.676], [5.422, 9.258, 8.113], [1.712, 4.614, 7.252], [3.032, 2.526, 6.52], [6.487, 8.022, 6.063], [5.645, 2.652, 6.002], [3.916, 6.433, 9.627], [9.346, 2.083, 5.976], [3.34, 6.514, 8.093], [2.411, 8.58, 6.067], [6.914, 4.845, 7.26], [10.2, 2.262, 13.368], [8.411, 7.38, 7.799], [0.27, 9.383, 9.726], [9.953, 0.054, 11.841], [1.511, 2.145, 10.292], [0.404, 7.352, 8.196], [8.251, 6.157, 5.477], [1.647, 2.975, 7.274], [6.047, 0.08, 5.91], [3.182, 8.245, 11.958], [5.942, 1.275, 8.247], [7.459, 3.512, 11.279], [10.173, 9.781, 5.651], [5.419, 0.033, 9.108], [8.738, 3.546, 5.492], [4.152, 0.546, 9.989], [0.667, 8.96, 8.216], [6.251, 3.688, 12.337], [1.606, 8.807, 11.901], [5.313, 1.297, 12.429], [7.019, 2.077, 14.332], [2.047, 4.442, 22.402], [9.044, 4.436, 22.408], [0.295, 0.3, 22.111], [0.3, 7.025, 23.504], [7.324, 8.066, 19.751], [5.551, 9.404, 20.283], [7.298, 5.551, 22.124], [9.033, 0.273, 18.314], [7.298, 0.302, 22.118], [5.55, 5.882, 23.935], [0.28, 3.022, 21.92], [3.796, 1.772, 23.504], [8.981, 4.199, 20.237], [2.045, 0.632, 23.921], [7.252, 4.129, 18.226], [5.544, 3.07, 23.888], [2.216, 0.302, 16.334], [2.055, 8.325, 23.867], [3.814, 8.274, 21.915], [0.292, 1.774, 23.503], [2.112, 5.159, 16.266], [3.805, 7.027, 23.503], [1.798, 6.975, 19.34], [9.051, 8.322, 23.881], [9.236, 5.693, 16.416], [2.051, 5.885, 23.927], [2.039, 3.072, 23.87], [5.551, 9.687, 22.399], [0.304, 8.279, 19.826], [9.047, 0.627, 23.928], [3.8, 0.302, 22.109], [5.555, 8.324, 23.878], [7.308, 2.776, 19.802], [5.525, 0.239, 18.76], [5.55, 4.436, 22.411], [9.005, 9.428, 20.262], [3.764, 2.744, 19.817], [3.949, 4.072, 18.271], [5.558, 5.442, 18.725], [5.542, 0.627, 23.926], [9.058, 1.69, 19.874], [2.087, 9.398, 20.245], [7.294, 1.773, 23.51], [5.543, 1.651, 20.207], [9.046, 9.686, 22.401], [2.123, 4.201, 20.201], [9.053, 5.88, 23.932], [3.804, 3.023, 21.922], [0.262, 9.496, 18.258], [3.802, 5.549, 22.119], [1.995, 0.313, 18.275], [7.126, 1.428, 18.238], [5.583, 4.184, 20.301], [3.865, 9.363, 18.27], [9.038, 3.07, 23.886], [7.292, 3.02, 21.925], [2.049, 9.691, 22.395], [9.233, 6.987, 19.53], [0.297, 5.548, 22.118], [3.734, 8.007, 19.71], [1.988, 1.69, 19.907], [0.291, 2.878, 19.726], [7.141, 6.657, 18.162], [0.286, 4.402, 18.333], [7.252, 9.412, 18.295], [2.27, 5.268, 18.221], [5.542, 6.918, 20.108], [0.294, 8.273, 21.918], [7.303, 7.027, 23.51], [8.915, 5.373, 18.351], [7.304, 8.271, 21.92], [0.282, 1.601, 18.039], [0.974, 6.566, 14.47], [3.571, 8.958, 15.822], [6.572, 0.215, 15.722], [4.421, 5.464, 14.78], [8.251, 8.594, 10.991], [3.954, 6.59, 18.166], [8.991, 2.855, 15.645], [3.888, 1.368, 18.279], [7.719, 7.409, 15.846], [0.729, 5.185, 11.235], [2.209, 2.508, 14.983], [4.14, 9.541, 12.283], [8.776, 0.449, 16.371]]}, "structure_after_r2SCAN": {"cell_angstrom": [10.5, 10.5, 29.0], "elements": "O O O O O O Si Si Si O O O Si O Si Si Si Si O O O O O Si O O O Si O O Si O O O Si O O O Si O O Si O O O O O Si Si O Si O O O O O Si O O Si O Si O Si Si Si O O Si O O O O Hf Hf O Hf Hf O O Hf O O O Hf O O O O O O O Hf O Hf O O O O O Hf Hf O O O Hf Hf Hf O Hf O Hf O O O Hf O Hf O O O O O Hf O O O O O Hf O O Hf O Hf O O O Hf O O Hf Hf O O Ba Tl Tl Tl Ba O Ba O Tl O Ba O O", "tags": "11001100000011010001100001110101101101101100000100001011100001010101011112222112122221212122212121222122211211112112121221211112221211111111221211111111111111", "positions_angstrom": [[1.697, 4.97, 12.988], [3.195, 5.43, 10.597], [2.245, 6.961, 5.852], [9.739, 0.756, 5.065], [10.376, 2.224, 10.502], [6.188, 10.212, 10.531], [4.377, 3.445, 6.633], [8.325, 4.834, 6.414], [2.793, 5.748, 6.78], [3.972, 4.904, 6.001], [1.731, 2.239, 8.703], [9.006, 8.667, 5.393], [4.79, 0.291, 11.353], [1.855, 0.689, 10.966], [6.05, 4.673, 8.641], [9.613, 1.705, 11.861], [5.438, 9.182, 6.47], [8.047, 7.608, 6.19], [8.058, 1.578, 6.836], [4.218, 3.437, 13.9], [3.767, 7.889, 10.356], [2.16, 9.079, 7.602], [0.265, 2.458, 6.642], [9.608, 6.411, 8.424], [4.755, 3.789, 8.194], [6.988, 3.855, 9.695], [3.492, 7.233, 13.048], [0.867, 9.954, 11.162], [3.973, 8.956, 5.794], [8.7, 4.469, 11.638], [6.451, 1.424, 6.714], [8.042, 1.968, 11.419], [2.316, 3.164, 11.145], [10.213, 9.863, 7.272], [9.738, 5.655, 11.292], [9.071, 6.362, 9.935], [1.187, 9.284, 5.195], [5.506, 6.027, 9.372], [5.502, 2.743, 13.29], [9.506, 5.06, 7.526], [9.678, 6.819, 12.372], [2.014, 4.724, 11.473], [5.422, 9.258, 8.113], [1.712, 4.614, 7.252], [3.032, 2.526, 6.52], [6.487, 8.022, 6.063], [5.645, 2.652, 6.002], [3.928, 6.449, 9.611], [9.346, 2.083, 5.976], [3.34, 6.514, 8.093], [2.411, 8.58, 6.067], [6.914, 4.845, 7.26], [10.101, 2.31, 13.214], [8.411, 7.38, 7.799], [0.355, 9.394, 9.726], [9.954, -0.012, 11.843], [1.474, 2.123, 10.287], [0.404, 7.352, 8.196], [8.251, 6.157, 5.477], [1.647, 2.975, 7.274], [6.047, 0.08, 5.91], [3.301, 8.27, 11.903], [5.942, 1.275, 8.247], [7.464, 3.499, 11.218], [10.173, 9.781, 5.651], [5.414, 0.033, 9.093], [8.738, 3.546, 5.492], [4.076, 0.504, 9.874], [0.667, 8.96, 8.216], [6.257, 3.801, 12.234], [1.692, 8.784, 11.912], [5.002, 1.539, 12.266], [6.618, 2.168, 14.289], [2.778, 4.994, 21.805], [9.776, 4.987, 21.811], [1.027, 0.852, 21.513], [1.032, 7.577, 22.906], [8.047, 8.644, 19.104], [6.307, 9.965, 19.664], [8.03, 6.102, 21.526], [9.821, 0.828, 17.74], [8.03, 0.853, 21.52], [6.281, 6.433, 23.337], [1.011, 3.574, 21.322], [4.528, 2.324, 22.906], [9.672, 4.757, 19.632], [2.777, 1.184, 23.323], [7.923, 4.661, 17.655], [6.275, 3.622, 23.29], [2.883, 0.714, 15.808], [2.787, 8.877, 23.269], [4.546, 8.826, 21.318], [1.023, 2.325, 22.905], [2.761, 5.772, 15.831], [4.537, 7.579, 22.906], [2.529, 7.541, 18.834], [9.782, 8.874, 23.283], [9.764, 5.893, 15.798], [2.783, 6.437, 23.329], [2.77, 3.624, 23.272], [6.282, 10.239, 21.802], [1.021, 8.822, 19.249], [9.778, 1.179, 23.331], [4.531, 0.853, 21.511], [6.287, 8.875, 23.281], [8.029, 3.313, 19.228], [6.275, 0.817, 18.142], [6.281, 4.988, 21.814], [9.707, 9.986, 19.634], [4.511, 3.285, 19.237], [4.672, 4.643, 17.712], [6.266, 6.01, 18.167], [6.273, 1.179, 23.329], [9.807, 2.254, 19.279], [2.824, 9.972, 19.628], [8.026, 2.325, 22.913], [6.291, 2.185, 19.613], [9.778, 10.238, 21.804], [2.857, 4.74, 19.63], [9.785, 6.432, 23.335], [4.536, 3.574, 21.325], [1.002, 10.018, 17.67], [4.534, 6.101, 21.521], [2.778, 0.809, 17.771], [7.885, 2.002, 17.62], [6.31, 4.72, 19.718], [4.627, 9.913, 17.679], [9.769, 3.622, 23.289], [8.024, 3.572, 21.328], [2.78, 10.243, 21.798], [9.969, 7.562, 18.84], [1.028, 6.1, 21.52], [4.493, 8.589, 19.144], [2.745, 2.239, 19.365], [1.047, 3.414, 19.154], [7.846, 7.19, 17.533], [1.015, 4.984, 17.812], [7.947, 9.975, 17.606], [2.988, 5.84, 17.78], [6.299, 7.48, 19.532], [1.026, 8.824, 21.32], [8.034, 7.579, 22.912], [9.615, 5.873, 17.799], [8.036, 8.823, 21.323], [1.089, 2.134, 17.489], [1.166, 7.018, 14.307], [4.465, 9.645, 15.176], [7.914, -0.044, 14.808], [4.832, 5.646, 14.73], [8.095, 8.525, 11.353], [4.662, 7.161, 17.634], [8.599, 3.369, 15.21], [4.62, 1.918, 17.698], [7.988, 7.193, 15.036], [0.63, 5.152, 10.671], [1.884, 2.868, 14.789], [4.178, 9.607, 12.225], [9.645, 1.006, 15.803]]}, "run_times": ["melt and quench of 2 cells with the learned potential PET-MAD, 64 runs (158 atoms): 1,939 to 5,186 s each on 4 vCPUs (AMD EPYC, Intel Xeon).", "r²SCAN relaxation, 123 runs (158 atoms): 122 to 1,612 s each on 16 vCPUs (AMD EPYC, Intel Xeon).", "HSE06 single point, 4 runs (158 atoms): 371 to 1,193 s each on 16 vCPUs (AMD EPYC, Intel Xeon)."]}